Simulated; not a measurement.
{"formula": "LiEu2Ge3", "space_group": "Pnnm", "property": "relaxed structure and formation energy", "method": {"name": "r²SCAN", "program": "dft", "known_error": "On alloys and other crystals with few anions or none in our tests, it missed measured formation enthalpies by 0.05 eV per atom and volumes by 1.5% on average. Its competing phases and elements may have used any of our builds. Put on one zero, their energies agreed within 0.13 meV per atom in nine of ten, but about one magnetic run in fifty ended in another state."}, "notes": ["A learned potential took the relaxation's first steps, and DFT finished it. No distortion of lower symmetry was looked for, except any that an order of spins or orbitals brings, so the crystal may be unstable against one.", "The hull is built from a list of measured and predicted phases of these elements, in the same method. Most of those were relaxed by a learned potential and then loosely by DFT, which in a few left the potential's cell as it was.", "The states at the Fermi level are averaged over about 0.1 eV.", "A label such as Eu1 counts that element's sites, in the structure's order.", "r²SCAN puts Eu's filled 4f levels too high, which narrows the gap of a compound of divalent Eu or closes it, and its volume can be 5% too small.", "r²SCAN can choose the wrong magnetic order in a metal."], "caution": "Some of these results are doubtful; see the notes after them.", "structure": {"cell": {"a": 10.889, "b": 11.54, "c": 4.478}, "sites": [["Li", "4g", 0.1396, 0.2168, 0], ["Eu", "4g", 0.1779, 0.9302, 0], ["Eu", "4g", 0.4487, 0.1487, 0], ["Ge", "4g", 0.1109, 0.4566, 0], ["Ge", "4g", 0.2454, 0.6407, 0], ["Ge", "4g", 0.4713, 0.6028, 0]], "relaxed_in": "r²SCAN", "before_relaxation": {"source": "a measured one from the Crystallography Open Database", "space_group": "Pnnm", "cell": {"a": 10.968, "b": 11.687, "c": 4.548}, "sites": [["Li", "4g", 0.1411, 0.2187, 0], ["Eu", "4g", 0.1785, 0.9283, 0], ["Eu", "4g", 0.4504, 0.1499, 0], ["Ge", "4g", 0.1104, 0.4582, 0], ["Ge", "4g", 0.2456, 0.6389, 0], ["Ge", "4g", 0.4691, 0.6012, 0]]}}, "values": {"formation_energy_eV_per_atom": -0.701, "energy_above_hull_meV_per_atom": 4, "cohesive_energy_eV_per_atom": 3.63, "band_gap_eV": 0.0, "states_at_fermi_level_per_eV_per_atom": 0.61, "unenhanced_sommerfeld_coefficient_mJ_per_K2_per_mol_of_atoms": 1.45, "density_g_per_cm3": 6.24, "volume_Å3_per_atom": 23.45, "magnetic_order": "antiferromagnetic", "kind_of_order_is_decided_in_this_method": false, "net_moment_μB_per_formula_unit": 0.0, "dimensions_of_bonding": 3, "is_polar": false, "nearest_neighbours_Å": {"Ge–Ge": 2.45, "Li–Ge": 2.71, "Eu–Ge": 3.0}, "neighbours": {"Li": "5 Ge (2 at 2.71, 1 at 2.78 and 2 at 2.86 Å) and 7 Eu at 3.33 to 3.88 Å", "Eu1": "9 Ge at 3.20 to 3.42 Å, 4 Li (1 at 3.33, 1 at 3.85 and 2 at 3.88 Å) and 1 Eu at 3.88 Å", "Eu2": "7 Ge at 3.00 to 3.22 Å, 3 Li (2 at 3.43 and 1 at 3.46 Å) and 1 Eu at 3.61 Å", "Ge1": "2 Ge at 2.58 and 2.62 Å, 1 Li at 2.78 Å and 6 Eu (2 at 3.10 and 4 at 3.22 Å)", "Ge2": "2 Ge at 2.50 and 2.58 Å, 2 Li at 2.71 Å and 5 Eu (2 at 3.08, 2 at 3.41 and 1 at 3.42 Å)", "Ge3": "2 Ge at 2.45 and 2.50 Å (115° apart), 2 Li at 2.86 Å and 5 Eu (1 at 3.00, 2 at 3.20 and 2 at 3.41 Å)"}, "lowest_mixture_of_other_formulas": [{"formula": "LiEuGe2", "space_group": "Pnma", "share_of_atoms": 0.667, "formation_energy_eV_per_atom": -0.654, "structure_is_from": "the Materials Project"}, {"formula": "EuGe", "space_group": "Cmcm", "share_of_atoms": 0.333, "formation_energy_eV_per_atom": -0.809, "structure_is_from": "the Materials Project"}], "energy_above_that_mixture_meV_per_atom": 4}, "measured": ["Measured at an unlisted temperature: a = 10.968 Å, b = 11.687 Å and c = 4.548 Å (Zeitschrift für Kristallographie - New Crystal Structures 219, 79, 2004; COD 8100086). The relaxed volume is 3.5% smaller. In the measured cell, the relaxed fractional coordinates put every atom within 0.04 Å of its measured place.", "Measured: volume 24.29 Å³/atom (293 K, diffraction)."], "notes_on_the_results": {"notes": ["The formation energy is relative to bcc Li, distorted bcc Eu (antiferromagnetic in r²SCAN) and diamond Ge.", "Another structure of this formula, one built by analogy with a form of LiSr₂Ge₃, in space group Fmmm, lies 18 meV per atom above the crystal.", "The relaxed crystal is itself among the listed phases, one from the Materials Project, and the Materials Project or the COD lists a sample in its space group.", "The magnetic order is undecided, since the lowest states are too close to rank with confidence."]}, "run_times": {"relaxation_and_ground_state": ["r²SCAN single point (24 atoms, 20 k-points, spin-polarised): 49 s on 4 vCPUs (AMD EPYC).", "r²SCAN single point, 57 runs (spin-polarised): from 23 s (24 atoms, 96 k-points, light settings) to 1.9 min (24 atoms, 192 k-points) on 16 vCPUs (AMD EPYC), summing to 42 min.", "r²SCAN relaxation (24 atoms, 84 k-points, spin-polarised, 5 steps): 64 s on 16 vCPUs (AMD EPYC).", "r²SCAN single point with band energies (24 atoms, 192 k-points, bands at 111 k-points, spin-polarised): 2.9 min on 16 vCPUs (AMD EPYC).", "Together these used 12 vCPU-hours."]}}